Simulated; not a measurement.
{"formula": "C15H16O4S", "space_group": "P-1", "property": "refractive index and optical absorption", "method": {"name": "r²SCAN+rVV10 by independent particles, moved to HSE06's gap, without excitons, local fields, phonons or spin–orbit coupling", "program": "dft", "known_error": "In our tests on three crystals of molecules or rare-gas atoms the refractive index was 6 to 9% too high, partly because their relaxed cells are denser than the measured ones."}, "notes": ["Local fields, which are strong in a molecule or a molecular ion, would lower the index most along its bonds, and can halve the birefringence, though they hardly changed a carbonate's.", "The onsets rest on HSE06's gap, which is too narrow in such crystals, and leave out excitons, which lower a real edge and so take back much of that error, or reverse it. In our two tests, that gap lay 0.3 and 0.4 eV above the measured edge of absorption.", "Coordinates of k are in the reciprocal axes of the conventional cell.", "The remaining notes are on the crystal's structure and ground state.", "In a crystal of molecules, the gap in r²SCAN+rVV10 was typically 35 to 45% narrower than by G₀W₀ in our tests."], "values": {"refractive_index_at_long_wavelengths": 1.74, "electronic_permittivity": 3.04, "refractive_index_at_589_nm": 1.78, "refractive_index_at_589_nm_by_polarisation": {"at 54° from b": 1.59, "at 35° from a": 1.86, "at 21° from c": 1.89}, "birefringence_at_long_wavelengths": 0.27, "birefringence_at_589_nm": 0.301, "abbe_number": 25, "onset_of_direct_absorption_at_1_per_μm_eV": 4.07, "onset_above_band_gap_eV": 0.03, "onset_of_direct_absorption_at_10_per_μm_eV": 4.69, "direct_absorption_at_589_nm_per_μm": 0, "efficiency_of_an_ideal_solar_cell_0.5_μm_thick_by_direct_absorption_percent": 0.0}, "structure": {"cell": {"a": 7.684, "b": 8.634, "c": 10.664, "alpha": 94.23, "beta": 96.93, "gamma": 108.01}, "sites": [["C", "2i", 0.0221, 0.2777, 0.0789], ["C", "2i", 0.0553, 0.5964, 0.7343], ["C", "2i", 0.0601, 0.3341, 0.2086], ["C", "2i", 0.1365, 0.7091, 0.9928], ["C", "2i", 0.1334, -0.0132, 0.3534], ["C", "2i", 0.1513, 0.2089, 0.017], ["C", "2i", 0.2105, 0.5823, 0.8087], ["C", "2i", 0.231, 0.8988, 0.4383], ["C", "2i", 0.2534, 0.6394, 0.9379], ["C", "2i", 0.2585, 0.7549, 0.3904], ["C", "2i", 0.2964, 0.961, 0.5655], ["C", "2i", 0.3464, 0.6715, 0.4688], ["C", "2i", 0.3866, 0.8796, 0.6451], ["C", "2i", 0.408, 0.7334, 0.595], ["C", "2i", 0.403, 0.0607, 0.826], ["H", "2i", 0.0248, 0.5523, 0.6338], ["H", "2i", -0.0012, 0.9028, 0.3077], ["H", "2i", 0.0767, 0.1177, -0.0636], ["H", "2i", 0.111, 0.0901, 0.4064], ["H", "2i", 0.1681, 0.7536, 0.0935], ["H", "2i", 0.2554, 0.3066, 0.9814], ["H", "2i", 0.1824, 0.3241, 0.2651], ["H", "2i", 0.2084, 0.7055, 0.2916], ["H", "2i", 0.214, 0.0331, 0.2784], ["H", "2i", 0.2264, 0.1535, 0.084], ["H", "2i", 0.2524, 0.0292, 0.8111], ["H", "2i", 0.279, 0.0751, 0.6012], ["H", "2i", 0.3654, 0.5576, 0.434], ["H", "2i", 0.3743, 0.627, 0.9942], ["H", "2i", 0.4648, 0.1755, 0.7877], ["H", "2i", 0.4535, 0.0735, 0.9273], ["O", "2i", 0.2527, 0.3773, 0.6329], ["O", "2i", 0.4554, 0.9304, 0.7693], ["O", "2i", 0.4842, 0.4598, 0.83], ["O", "2i", 0.4941, 0.6511, 0.678], ["S", "2i", 0.3586, 0.4985, 0.7363]], "relaxed_in": "r²SCAN+rVV10", "starting_structure": "a measured one from the Crystallography Open Database"}, "ground_state": {"method": "r²SCAN+rVV10", "program": "dft", "energy_above_hull_meV_per_atom": 205, "magnetic_order": "none"}, "notes_on_the_results": {"notes": ["Every transition is moved up by 0.80 eV, which makes the least direct gap 4.05 eV, as in HSE06. That is also its band gap.", "The transition across r²SCAN+rVV10's least direct gap, at the zone-boundary point k = (0.5, 0, −0.5), is weak: its Kane energy 2|p|²/m is 0.05 eV, as a mean over polarisations. The first transition at that point whose mean Kane energy is 1 eV or more lies 0.98 eV higher.", "Some polarisation reaches 1 per μm at 4.05 eV, and at 4.94 eV all of them do, a spread of 0.89 eV. The first polarisation lies at 34° from b and the last at 37° from a, 41° apart. In between, the strongest absorption falls back to 0.19 per μm, at 4.49 eV.", "Up to 11 eV, the mean ε₂, smoothed by 0.1 eV, has peaks of 5.8 at 5.4 eV, 4.7 at 6.0 eV and 0.69 at 7.7 eV.", "The remaining notes are on the crystal's structure and ground state.", "Its volume ends 9% smaller than in the measured structure from which it began. The calculation leaves out thermal and zero-point expansion."]}, "run_times": {"this_property": ["HSE06 single point with band energies (72 atoms, 12 k-points, bands at 7 k-points): 51 s on 32 vCPUs (Intel Xeon).", "r²SCAN+rVV10 single point with independent-particle optics (72 atoms, 30 k-points, 272 bands, k·p interpolation between the k-points): 48 s on 16 vCPUs (AMD EPYC).", "r²SCAN+rVV10 single point with independent-particle optics (72 atoms, 30 k-points, 1 k-point for the optics, 99 empty bands): 52 s on 16 vCPUs (Intel Xeon).", "Together these used 54 vCPU-minutes."]}}